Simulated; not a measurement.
{"material": "amorphous SiO₂/largely crystalline HfO₂ with an oxide layer of 75% Ag and 25% B", "family": "dipole layers between amorphous silica and largely crystalline hafnia", "design": {"dopant": "B", "codopant": "Ag", "share": 75}, "added_cations_1e14_per_cm2": {"Ag": 5.44, "B": 1.81}, "method": "Learned potentials made this structure. NEP89 quenched the two films, and PET-MAD relaxed them, and then, with every mass set to 25 u, melted the middle of the stack at 5000 K, held it at 3200 K for 4.5 ps, cooled it to 1400 K in 9 ps and then to 100 K, and relaxed it. r²SCAN at 500 eV (PAW, Γ point, dipole correction) then relaxed it for up to 12 steps, towards 0.12 eV/Å. Atoms tagged 0 stayed where the potentials put them, and those tagged 2 moved as one body. The undoped stacks' and crystalline oxides' values were calculated beforehand in the DFT code, with the same PAW files. A threshold shift is the vacuum step of a blank, which is the same stack with a layer of HfO₂, less this stack's.", "check_against_measurements": "This method missed its check: for six elements, differences between mean shifts were 0.32 V off, where 0.25 was allowed and predicting no change gives 0.44. That supports a large change's direction, and not its size. The other quantities are unchecked. No measured shift was compared for Ag. No measured shift was compared for B.", "limits": "There is no silicon channel, gate metal or fixed charge, and the layer was put at the interface by hand. The potentials have no explicit long-range electrostatics. PET-MAD's energies favour large dipoles more than r²SCAN's do, so it probably exaggerates differences between layers. The slab's free faces can set its gap. The melt's height is fixed by an assumed volume for each oxide, which the added thickness mostly repeats.", "note": "This is one small glass. Its step scatters from glass to glass by 0.6 to 1.2 V, depending on the layer, so only the mean of many is a prediction. A state's shares are as the DFT code divides it among the atoms, and another division would give other shares.", "zero_of_the_shifts": "The blank only adds HfO₂ to HfO₂, which should shift nothing, yet its vacuum step lies 0.26 ± 0.05 V from that of the stack with no layer, for an unknown cause. So the zero of these shifts is unsure by about that much, and those from the blank were mostly more negative than the measured ones.", "threshold_shift_of_all_cells_V": {"mean": -0.777, "standard_error": 0.094, "cells": 124, "mean_from_the_stack_with_no_layer": -0.51}, "r2SCAN": {"vacuum_step_hafnia_less_silica_eV": 0.614, "slab_gap_eV": 2.374, "highest_filled_state_shares": {"O": 0.44, "Si": 0.0, "Hf": 0.02, "Ag": 0.53, "B": 0.0}, "lowest_empty_state_shares": {"O": 0.49, "Si": 0.09, "Hf": 0.01, "Ag": 0.4, "B": 0.0}, "threshold_shift_V": -2.184, "largest_force_left_eV_per_angstrom": 0.119, "dopants": {"Ag": {"effective_coordination_number": 2.71, "oxygen_bond_angstrom": 2.256, "share_of_its_oxygens_on_Si": 0.5, "share_of_its_oxygens_on_Hf": 0.71}, "B": {"effective_coordination_number": 2.98, "oxygen_bond_angstrom": 1.374, "share_of_its_oxygens_on_Si": 0.0, "share_of_its_oxygens_on_Hf": 1.0}}, "Si_O_Si_bridges": 45, "oxygens_on_one_Si": 6, "O_O_bonds": 0}, "structure_from_the_learned_potentials": {"cell_angstrom": [10.5, 10.5, 28.0], "elements": "O Si Si O O Si Si O O Si O O O O O O Si Si O O O O O Si O O O O O Si O O Si Si Si O O O O O Si O Si O O Si O Si O O O O O O Si Si Si O Si O Si O O O O O Si Si Si O O O O O O O Hf O O Hf Hf O Hf O Hf O O Hf O O O Hf O O Hf O Hf O O Hf O O O O Hf O O O Hf Hf O O O Hf O Hf O Hf O O O Hf O Hf O Hf O O O Hf O O Hf O O Hf O Hf O O O Hf O O Ag O O B O O Ag O Ag Ag Ag Ag B O", "tags": "01110110100100100000110011110000010110001101001101000110001101001101100012212112121121211212222111121122221221122221211121122112121112212211212211111111111111", "positions_angstrom": [[3.617, 1.126, 7.14], [0.694, 0.885, 11.254], [8.207, 0.682, 11.614], [8.152, 0.913, 10.01], [2.63, 7.328, 5.314], [6.35, 6.118, 12.112], [3.335, 1.808, 11.274], [6.095, 4.151, 5.551], [7.921, 9.623, 11.991], [1.507, 3.139, 5.937], [9.418, 0.23, 5.768], [1.336, 7.913, 9.486], [2.141, 4.634, 5.698], [0.182, 6.115, 5.76], [6.226, 2.878, 9.878], [10.441, 2.784, 5.604], [6.279, 2.517, 5.741], [1.749, 6.162, 6.09], [7.219, 9.412, 6.619], [8.988, 1.961, 7.691], [3.89, 0.387, 11.856], [9.775, 0.97, 12.071], [2.459, 2.173, 5.04], [8.832, 9.543, 6.72], [6.583, 4.485, 11.962], [3.893, 8.784, 10.338], [9.534, 7.901, 10.703], [9.721, 8.26, 13.424], [9.32, 8.074, 6.324], [2.61, 7.685, 8.409], [4.846, 8.746, 6.081], [6.202, 2.205, 7.34], [6.778, 5.261, 6.541], [8.767, 8.175, 12.124], [9.443, 6.507, 6.696], [0.221, 1.199, 9.684], [7.044, 1.772, 12.148], [1.699, 2.822, 7.532], [9.465, 6.393, 8.327], [7.808, 2.2, 5.289], [9.74, 8.443, 15.094], [5.686, 6.741, 10.754], [3.26, 8.761, 5.857], [0.312, 5.571, 10.347], [5.09, 1.649, 5.024], [9.194, 1.832, 6.066], [3.095, 1.665, 9.664], [3.085, 9.444, 11.639], [9.324, 9.931, 8.219], [7.742, 6.915, 12.344], [3.969, 6.852, 8.723], [2.619, 8.9, 7.335], [6.53, 4.688, 8.041], [0.416, 9.442, 15.595], [6.117, 3.007, 11.478], [3.077, 2.262, 8.168], [6.088, 8.315, 6.987], [6.265, 6.781, 6.496], [10.446, 6.977, 9.674], [1.78, 2.023, 11.765], [3.602, 1.123, 5.51], [4.497, 2.832, 11.76], [8.343, 5.433, 6.197], [1.749, 6.509, 7.697], [1.544, 9.987, 11.344], [8.244, 9.07, 15.44], [5.746, 3.326, 8.418], [9.309, 0.886, 8.898], [4.962, 7.697, 9.702], [5.972, 8.356, 8.62], [3.092, 10.142, 5.007], [4.138, 3.494, 8.268], [2.016, 6.177, 19.278], [0.188, 7.906, 20.97], [0.237, 9.658, 22.924], [7.19, 6.08, 19.455], [1.603, 9.656, 21.449], [10.03, 6.983, 15.807], [3.758, 3.322, 14.688], [6.852, 2.649, 21.468], [1.992, 4.483, 15.188], [5.441, 0.904, 20.979], [0.866, 2.483, 17.732], [7.193, 2.653, 19.381], [9.444, 4.4, 22.56], [3.5, 4.799, 17.064], [8.296, 9.654, 22.99], [0.625, 6.491, 17.573], [3.281, 8.539, 12.914], [7.963, 4.399, 21.181], [4.536, 6.224, 18.531], [6.852, 6.15, 21.468], [3.039, 9.654, 22.984], [8.298, 6.153, 22.99], [1.603, 2.655, 21.447], [7.228, 7.772, 17.526], [3.348, 8.003, 18.974], [6.801, 0.663, 17.405], [4.254, 1.393, 16.005], [6.855, 9.651, 21.463], [7.85, 9.67, 19.401], [2.322, 0.836, 17.805], [5.482, 2.649, 22.94], [5.436, 4.399, 20.981], [1.602, 6.156, 21.449], [2.718, 7.906, 21.165], [9.545, 5.894, 18.62], [7.966, 7.901, 21.176], [9.442, 7.902, 22.559], [3.571, 4.371, 19.157], [1.904, 3.116, 19.247], [5.438, 7.895, 20.981], [8.296, 2.649, 22.993], [9.444, 0.903, 22.558], [5.483, 6.148, 22.94], [4.125, 7.438, 14.439], [0.186, 4.405, 20.968], [4.304, 0.924, 17.971], [10.136, 0.687, 17.828], [5.214, 9.066, 15.14], [0.239, 2.655, 22.925], [1.003, 9.703, 17.518], [4.516, 2.73, 18.724], [4.185, 4.403, 22.562], [5.481, 9.652, 22.931], [6.587, 9.317, 16.572], [2.552, 6.291, 14.692], [2.72, 0.904, 21.163], [1.96, 9.383, 19.383], [4.185, 7.902, 22.562], [2.227, 7.898, 17.29], [4.665, 9.412, 18.152], [8.45, 7.706, 19.049], [2.716, 4.408, 21.166], [0.238, 6.153, 22.926], [8.285, 1.051, 18.767], [0.191, 0.909, 20.968], [4.186, 0.902, 22.56], [0.868, 4.535, 16.919], [9.528, 2.945, 18.451], [7.969, 0.902, 21.173], [8.106, 4.389, 18.698], [3.04, 2.655, 22.976], [3.039, 6.156, 22.981], [5.773, 3.767, 15.654], [0.375, 4.12, 14.169], [7.515, 4.295, 16.805], [4.341, 5.899, 17.183], [2.026, 2.434, 15.915], [5.388, 6.37, 13.359], [9.105, 4.178, 15.343], [10.183, 8.317, 18.168], [0.168, 3.858, 9.058], [7.407, 6.362, 15.682], [0.282, 4.901, 12.3], [5.147, 0.444, 13.931], [3.349, 2.319, 15.534], [4.895, 6.57, 16.163]]}, "structure_after_r2SCAN": {"cell_angstrom": [10.5, 10.5, 28.0], "elements": "O Si Si O O Si Si O O Si O O O O O O Si Si O O O O O Si O O O O O Si O O Si Si Si O O O O O Si O Si O O Si O Si O O O O O O Si Si Si O Si O Si O O O O O Si Si Si O O O O O O O Hf O O Hf Hf O Hf O Hf O O Hf O O O Hf O O Hf O Hf O O Hf O O O O Hf O O O Hf Hf O O O Hf O Hf O Hf O O O Hf O Hf O Hf O O O Hf O O Hf O O Hf O Hf O O O Hf O O Ag O O B O O Ag O Ag Ag Ag Ag B O", "tags": "01110110100100100000110011110000010110001101001101000110001101001101100012212112121121211212222111121122221221122221211121122112121112212211212211111111111111", "positions_angstrom": [[3.617, 1.126, 7.14], [0.635, 0.87, 11.254], [8.138, 0.642, 11.577], [8.105, 0.909, 9.976], [2.63, 7.328, 5.314], [6.277, 6.073, 12.064], [3.285, 1.768, 11.276], [6.095, 4.151, 5.551], [7.806, 9.58, 11.872], [1.507, 3.139, 5.937], [9.418, 0.23, 5.768], [1.317, 7.946, 9.45], [2.141, 4.634, 5.698], [0.182, 6.115, 5.76], [6.216, 2.855, 9.864], [10.441, 2.784, 5.604], [6.279, 2.517, 5.741], [1.749, 6.162, 6.09], [7.219, 9.412, 6.619], [8.988, 1.961, 7.691], [3.808, 0.334, 11.847], [9.705, 0.902, 12.041], [2.459, 2.173, 5.04], [8.832, 9.543, 6.72], [6.538, 4.45, 11.915], [3.846, 8.806, 10.261], [9.444, 7.891, 10.584], [9.638, 8.219, 13.249], [9.32, 8.074, 6.324], [2.61, 7.685, 8.409], [4.846, 8.746, 6.081], [6.202, 2.205, 7.34], [6.778, 5.261, 6.541], [8.661, 8.142, 11.995], [9.443, 6.507, 6.696], [0.178, 1.245, 9.683], [6.998, 1.738, 12.118], [1.699, 2.822, 7.532], [9.465, 6.393, 8.327], [7.808, 2.2, 5.289], [9.534, 8.322, 14.909], [5.624, 6.713, 10.715], [3.26, 8.761, 5.857], [0.413, 5.633, 10.323], [5.09, 1.649, 5.024], [9.194, 1.832, 6.066], [3.056, 1.659, 9.656], [2.997, 9.406, 11.574], [9.324, 9.931, 8.219], [7.665, 6.873, 12.25], [3.969, 6.852, 8.723], [2.619, 8.9, 7.335], [6.53, 4.688, 8.041], [0.218, 9.307, 15.386], [6.075, 2.968, 11.461], [3.077, 2.262, 8.168], [6.088, 8.315, 6.987], [6.265, 6.781, 6.496], [10.439, 6.994, 9.634], [1.729, 1.996, 11.763], [3.602, 1.123, 5.51], [4.461, 2.786, 11.719], [8.343, 5.433, 6.197], [1.749, 6.509, 7.697], [1.471, 9.973, 11.275], [8.035, 8.948, 15.229], [5.746, 3.326, 8.418], [9.278, 0.889, 8.894], [4.942, 7.711, 9.691], [5.972, 8.356, 8.62], [3.092, 10.142, 5.007], [4.138, 3.494, 8.268], [1.648, 5.956, 19.021], [-0.234, 7.68, 20.69], [-0.186, 9.432, 22.644], [6.85, 5.867, 19.184], [1.18, 9.43, 21.17], [9.781, 6.827, 15.548], [3.444, 3.107, 14.422], [6.429, 2.423, 21.188], [1.688, 4.275, 14.95], [5.018, 0.678, 20.7], [0.523, 2.267, 17.45], [6.844, 2.445, 19.114], [9.021, 4.174, 22.28], [3.144, 4.563, 16.823], [7.873, 9.427, 22.71], [0.319, 6.282, 17.341], [3.143, 8.416, 12.78], [7.54, 4.173, 20.901], [4.177, 5.967, 18.318], [6.429, 5.924, 21.188], [2.616, 9.428, 22.704], [7.875, 5.927, 22.71], [1.18, 2.429, 21.167], [7.004, 7.496, 17.23], [3.053, 7.791, 18.754], [6.498, 0.511, 17.156], [3.947, 1.203, 15.767], [6.432, 9.425, 21.183], [7.496, 9.44, 19.076], [2.027, 0.637, 17.551], [5.059, 2.423, 22.66], [5.013, 4.173, 20.702], [1.179, 5.93, 21.169], [2.295, 7.68, 20.886], [9.212, 5.672, 18.333], [7.544, 7.675, 20.896], [9.019, 7.676, 22.28], [3.196, 4.134, 18.933], [1.517, 2.882, 18.983], [5.015, 7.669, 20.701], [7.874, 2.423, 22.713], [9.021, 0.677, 22.278], [5.06, 5.922, 22.66], [3.89, 7.253, 14.322], [-0.236, 4.178, 20.688], [3.996, 0.704, 17.737], [9.83, 0.472, 17.602], [4.988, 8.864, 15.029], [-0.184, 2.429, 22.645], [0.716, 9.509, 17.317], [4.143, 2.508, 18.49], [3.762, 4.177, 22.282], [5.058, 9.426, 22.651], [6.386, 9.12, 16.419], [2.325, 6.05, 14.408], [2.297, 0.678, 20.884], [1.665, 9.18, 19.139], [3.762, 7.676, 22.282], [1.964, 7.693, 17.049], [4.379, 9.202, 17.97], [8.155, 7.471, 18.815], [2.293, 4.182, 20.886], [-0.185, 5.927, 22.646], [7.972, 0.865, 18.538], [-0.232, 0.683, 20.688], [3.764, 0.676, 22.28], [0.536, 4.332, 16.649], [9.176, 2.73, 18.148], [7.546, 0.676, 20.893], [7.76, 4.179, 18.44], [2.617, 2.428, 22.696], [2.616, 5.93, 22.701], [5.455, 3.579, 15.349], [0.037, 3.886, 13.958], [7.162, 4.103, 16.55], [4.008, 5.639, 16.97], [1.709, 2.22, 15.645], [5.286, 6.301, 13.284], [8.759, 3.924, 15.112], [9.891, 8.102, 17.925], [0.261, 3.733, 9.356], [7.209, 6.181, 15.358], [0.093, 4.836, 12.183], [5.099, 0.319, 13.923], [3.037, 2.11, 15.282], [4.612, 6.291, 15.971]]}, "run_times": ["melt and quench of 2 cells with the learned potential PET-MAD, 64 runs (158 atoms): 3,214 to 6,331 s each on 4 vCPUs (AMD EPYC, Intel Xeon).", "r²SCAN relaxation, 126 runs (158 atoms): 135 to 856 s each on 16 vCPUs (AMD EPYC, Intel Xeon).", "HSE06 single point, 4 runs (158 atoms): 378 to 540 s each on 16 vCPUs (AMD EPYC)."]}